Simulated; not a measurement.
{"formula": "Ca2FePt3Ge4", "space_group": "P-4m2", "property": "orbital make-up of the electronic states", "method": {"name": "r²SCAN, with Löwdin's projections of the states", "program": "our DFT code", "known_error": "In our tests on 61 crystals, our DFT code and VASP agreed within 0.05 eV on a centre and 1 point on a share nine times in ten, but another choice of orbitals often changes a share by 10 to 60% of itself, and typically moves a centre by 0.1 eV, or by 0.3 for an early metal's d and 0.7 for a metal's p."}, "notes": ["Our DFT code projects the states on free atoms' orbitals, made orthogonal by Löwdin's method, and our own script averages over energy, so counts and shares are approximate.", "A shell's centre is the mean energy of the middle 80% of its filled states, over all its element's atoms, and its marks are the means around their 10% and 90% points. Its count includes its share of the bonds, so a formally empty shell has one too.", "Energies are from the Fermi level, and states are counted down to −12 eV, or −17 for Ge 4s and Ge 4p. A shell may have gaps between its marks, so its centre is a mean and needn't be a level. Weight in a distant band can pull a mark far out, and the centre too.", "Densities of states are of both spins, and are converged to about 5%, except beside narrow peaks and in dips. Those at the Fermi level are averaged over about 0.1 eV, so beside a steep edge they take in its tail.", "The rest of the states lies in shells that aren't named, such as most elements' outer s, or in no orbital, as between the atoms. Most metals' empty p shells aren't projected on, so their neighbours' counts and shares take in part of that weight.", "The empty d shell of Ca is projected on for the shares, and not for the counts.", "The d shell of Ca is wide enough to take in part of the neighbours' states, so its weight at the Fermi level can be too high.", "These states are calculated without spin–orbit coupling, which would split Pt 5d.", "The remaining notes are on the crystal's structure and ground state.", "r²SCAN puts the magnetic metals Cr, Fe and Co too low in energy beside many of their compounds, so one that has been made can seem unstable, most of all where that element is among its competing phases.", "r²SCAN can give a metal moments that are too large, or that the real one lacks, and can choose the wrong order."], "structure": {"cell": {"a": 4.214, "c": 10.408}, "sites": [["Ca", "2g", 0, 0.5, 0.2478], ["Fe", "1a", 0, 0, 0], ["Pt", "1b", 0.5, 0.5, 0], ["Pt", "2g", 0, 0.5, 0.63], ["Ge", "1c", 0.5, 0.5, 0.5], ["Ge", "1d", 0, 0, 0.5], ["Ge", "2g", 0, 0.5, 0.8702]], "relaxed_in": "r²SCAN", "starting_structure": "a calculated one from the Alexandria database"}, "values": {"filled_shells": {"Fe 3d": {"electrons_per_atom": 6.7, "centre_eV": -2.71, "lower_mark_eV": -4.5, "upper_mark_eV": -0.6}, "Pt 5d": {"electrons_per_atom": 9.0, "centre_eV": -4.0, "lower_mark_eV": -5.8, "upper_mark_eV": -2.0}, "Ge 4s": {"electrons_per_atom": 1.5, "centre_eV": -9.09, "lower_mark_eV": -11.3, "upper_mark_eV": -2.6}, "Ge 4p": {"electrons_per_atom": 3.1, "centre_eV": -3.65, "lower_mark_eV": -6.7, "upper_mark_eV": -0.7}}, "states_at_the_fermi_level_per_eV_per_atom": 0.4, "mean_states_per_eV_per_atom_in_ranges_from_the_fermi_level": {"−1.5 to 0 eV": 0.53, "−0.3 to 0 eV": 0.35, "0 to 0.3 eV": 0.41, "0 to 1.5 eV": 0.43}, "shares_at_the_fermi_level_percent": {"Ge 4p": 30, "Fe 3d": 25, "Pt 5d": 20, "Ca 3d": 11, "Ge 4s": 6, "the rest": 8}, "states_at_the_fermi_level_per_eV_per_atom_of_its_element": {"Ca 3d": 0.23, "Fe 3d": 1.01, "Pt 5d": 0.26, "Ge 4s": 0.06, "Ge 4p": 0.3}}, "ground_state": {"method": "r²SCAN", "program": "our DFT code", "energy_above_hull_meV_per_atom": 38, "magnetic_order": "antiferromagnetic"}, "notes_on_the_results": {"notes": ["Within 1.5 eV of the Fermi level the density of states, per eV and atom and averaged over about 0.1 eV, is highest (0.69) at −0.80 eV. Within 1.5 eV of the Fermi level it is lowest (0.31) at −0.15 eV."]}, "run_times": {"this_property": ["Our DFT code, r²SCAN single point with density of states, 2 runs (20 atoms, 144 k-points, 847-point k-mesh for the density of states, spin-polarised): 3.4 to 3.7 min each on 16 vCPUs (AMD EPYC).", "Of these, the runs added for the analysis of the shells (methods run: r²SCAN) used 54 vCPU-minutes.", "Of these, the runs added for the analysis of the Fermi level (methods run: r²SCAN) used 60 vCPU-minutes.", "A calculation may also rest on runs that weren't added for it."]}}